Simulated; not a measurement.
{"formula": "NaBaPdF6", "space_group": "C2", "property": "Bader charges", "method": {"name": "r²SCAN, with Bader's analysis of the density", "program": "our DFT code", "known_error": "In our tests on over 100 crystals, our DFT code's and VASP's mean charges of an element differed by 0.01 e in the median, and by about 0.3 e at most, in perchlorates, where our DFT code's match a calculation with all the electrons."}, "notes": ["Sites are numbered by element in the order of the structure's list, and are given only where an element's atoms differ by 0.05 e or more.", "A Bader charge is not an oxidation state: in a salt it's usually smaller, and in an alloy it also counts how the atoms share the space.", "Our own script averages the atoms' charges, and gives any maximum of the density on a bond between two like atoms of a non-metal or metalloid to those atoms.", "The remaining notes are on the crystal's structure and ground state.", "r²SCAN can choose the wrong magnetic order, or give one to a crystal that really has none."], "caution": "The crystal's structure or ground state is in some doubt; see the notes after the results.", "values": {"mean_charges_e": {"Na": 0.9, "Ba": 1.77, "Pd": 1.61, "F": -0.71}, "charges_of_unlike_sites_e": {"F1": -0.69, "F2": -0.69, "F3": -0.77}, "mean_basin_volumes_Å3": {"Na": 7.9, "Ba": 26.6, "Pd": 12.4, "F": 16.9}}, "structure": {"cell": {"a": 5.781, "b": 9.477, "c": 5.571, "beta": 91.39}, "sites": [["Na", "2a", 0, 0, 0], ["Ba", "2b", 0, 0.3255, 0.5], ["Pd", "2a", 0, 0.6578, 0], ["F", "4c", 0.1453, 0.8067, 0.1966], ["F", "4c", 0.1595, 0.5135, 0.1958], ["F", "4c", 0.2049, 0.1458, 0.2369]], "relaxed_in": "r²SCAN", "starting_structure": "a calculated one from the Alexandria database"}, "ground_state": {"method": "r²SCAN", "program": "our DFT code", "energy_above_hull_meV_per_atom": 44, "magnetic_order": "ferromagnetic", "kind_of_order_is_decided_in_this_method": false}, "notes_on_the_results": {"notes": ["The basins leave out 3% of the cell, where the density is under 0.001 electrons per bohr³.", "The remaining notes are on the crystal's structure and ground state.", "The magnetic order is undecided, since the lowest states are too close to rank with confidence.", "The gap depends on the order: in r²SCAN and on the same k-points, another state, with opposed spins and no net moment, has a gap that is 0.08 eV wider.", "Without a U, the gap in r²SCAN of a compound with moments on an open d shell can be several times too narrow."]}, "run_times": {"this_property": ["Our DFT code, r²SCAN single point with Bader charges (9 atoms, 240 k-points, spin-polarised): 36 s on 16 vCPUs (Intel Xeon)."]}}